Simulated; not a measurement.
{"formula": "Rb3LaF6", "space_group": "C2/m", "property": "orbital make-up of the electronic states", "method": {"name": "r²SCAN, with Löwdin's projections of the states", "program": "our DFT code", "known_error": "In our tests on 61 crystals, our DFT code and VASP agreed within 0.05 eV on a centre and 1 point on a share nine times in ten, but another choice of orbitals often changes a share by 10 to 60% of itself, and typically moves a centre by 0.1 eV, or by 0.3 for an early metal's d and 0.7 for a metal's p."}, "notes": ["Our DFT code projects the states on free atoms' orbitals, made orthogonal by Löwdin's method, and our own script averages over energy, so counts and shares are approximate.", "A shell's centre is the mean energy of the middle 80% of its filled states, over all its element's atoms, and its marks are the means around their 10% and 90% points. Its count includes its share of the bonds, so a formally empty shell has one too.", "What a shell has below the lowest energy that is counted, as in the 2s bands of N, O and F, is left out, so its count can be short.", "Energies are from the valence-band top, and states are counted down to −12 eV, or −17 for Rb 4p. A shell may have gaps between its marks, so its centre is a mean and needn't be a level. Weight in a distant band can pull a mark far out, and the centre too.", "The shares of the highest filled and the lowest empty state are means over any states that are degenerate with them. Those within 0.3 eV can differ, since a flatter band nearby can outweigh that state.", "The d shell of La is wide enough to take in part of the neighbours' states, so its weight in the filled states can be too high.", "The f shell of La is empty in the free atom, so its count is mixed in from other states, and its weight in the filled states depends much on the projection.", "These states are calculated without spin–orbit coupling, which would split Rb 4p.", "The remaining notes are on the crystal's structure and ground state.", "The gap of a halide in r²SCAN is typically 25 to 35% too narrow, by our tests."], "caution": "Some of these results are doubtful; see the notes after them.", "structure": {"cell": {"a": 11.75, "b": 6.83, "c": 6.876, "beta": 124.61}, "sites": [["Rb", "2a", 0, 0, 0], ["Rb", "4i", 0.2479, 0, 0.7198], ["La", "2d", 0, 0.5, 0.5], ["F", "4i", 0.2792, 0, 0.1503], ["F", "8j", 0.0754, 0.2653, 0.3516]], "relaxed_in": "r²SCAN", "starting_structure": "a calculated one from the Alexandria database"}, "values": {"filled_shells": {"Rb 4p": {"electrons_per_atom": 6.0, "centre_eV": -7.05, "lower_mark_eV": -7.3, "upper_mark_eV": -6.6}, "La 5d": {"electrons_per_atom": 1.0, "centre_eV": -1.24, "lower_mark_eV": -1.9, "upper_mark_eV": -1.0}, "La 4f": {"electrons_per_atom": 0.2, "centre_eV": -0.52, "lower_mark_eV": -0.8, "upper_mark_eV": -0.1}, "F 2p": {"electrons_per_atom": 5.7, "centre_eV": -0.69, "lower_mark_eV": -1.4, "upper_mark_eV": -0.2}}, "shares_within_0.3_eV_of_the_valence_band_top_percent": {"F 2p": 93, "La 4f": 1, "the rest": 6}, "shares_within_0.3_eV_of_the_conduction_band_bottom_percent": {"La 5d": 2, "F 2p": 1, "the rest": 97}, "shares_of_the_highest_filled_state_percent": {"F 2p": 92, "La 4f": 1, "the rest": 7}, "shares_of_the_lowest_empty_state_percent": {"La 5d": 1, "the rest": 98}}, "ground_state": {"method": "r²SCAN", "program": "our DFT code", "energy_above_hull_meV_per_atom": 55, "magnetic_order": "none"}, "notes_on_the_results": {"notes": ["The highest energy at which Rb 4p holds most of the states is −6.59 eV, and the next band begins 4.95 eV above that.", "The rest of the states lies in shells that aren't named, such as most elements' outer s, or in no orbital, as between the atoms. At the conduction-band bottom it is so large that the named shells are a poor description. Most metals' empty p shells aren't projected on, so their neighbours' counts and shares take in part of that weight.", "The remaining notes are on the crystal's structure and ground state.", "Another structure of this formula, one from Alexandria in space group P2_1/c, lies 11 meV per atom below the crystal."]}, "run_times": {"this_property": ["Our DFT code, r²SCAN single point with density of states (10 atoms, 5×5×5 k-mesh, 10×10×10 k-mesh for the density of states): 25 s on 16 vCPUs (Intel Xeon)."]}}